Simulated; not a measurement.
{"formula": "AgAlCr4S8", "space_group": "F-43m", "property": "Bader charges", "method": {"name": "r²SCAN, with Bader's analysis of the density", "program": "our DFT code", "known_error": "In our tests on over 100 crystals, our DFT code's and VASP's mean charges of an element differed by 0.01 e in the median, and by about 0.3 e at most, in perchlorates, where our DFT code's match a calculation with all the electrons."}, "notes": ["Sites are numbered by element in the order of the structure's list, and are given only where an element's atoms differ by 0.05 e or more.", "A Bader charge is not an oxidation state: in a salt it's usually smaller, and in an alloy it also counts how the atoms share the space.", "Our own script averages the atoms' charges, and gives any maximum of the density on a bond between two like atoms of a non-metal or metalloid to those atoms.", "The remaining notes are on the crystal's structure and ground state.", "r²SCAN can choose the wrong magnetic order, or give one to a crystal that really has none."], "caution": "The crystal's structure or ground state is in some doubt; see the notes after the results.", "structure": {"cell": {"a": 10.09}, "sites": [["Ag", "4a", 0, 0, 0], ["Al", "4c", 0.25, 0.25, 0.25], ["Cr", "16e", 0.628, 0.628, 0.628], ["S", "16e", 0.3816, 0.3816, 0.3816], ["S", "16e", 0.8607, 0.8607, 0.8607]], "relaxed_in": "r²SCAN", "starting_structure": "a calculated one from the Materials Project"}, "values": {"mean_charges_e": {"Ag": 0.46, "Al": 2.33, "Cr": 1.41, "S": -1.05}, "charges_of_unlike_sites_e": {"S1": -1.25, "S2": -0.86}, "mean_basin_volumes_Å3": {"Ag": 20.4, "Al": 5.7, "Cr": 9.8, "S": 23.9}}, "ground_state": {"method": "r²SCAN", "program": "our DFT code", "energy_above_hull_meV_per_atom": 0, "magnetic_order": "antiferromagnetic"}, "notes_on_the_results": {"notes": ["The remaining notes are on the crystal's structure and ground state.", "In its magnetic order, a distortion strains the crystal by up to 0.2%, which is averaged out in the structure that is given.", "Without a U, the gap in r²SCAN of a compound with moments on an open d shell can be several times too narrow."]}, "run_times": {"this_property": ["Our DFT code, r²SCAN single point with Bader charges (28 atoms, 108 k-points, spin-polarised): 62 s on 16 vCPUs (AMD EPYC)."]}}